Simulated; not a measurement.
{"film": "amorphous Ga–Zn oxide (Ga:Zn = 1:5)", "defect": "one added H", "method": "Plane-wave PAW DFT in VASP 6.6.1, with the potentials In_d, Ga_d_GW, Zn, O and H, at 450 eV, in a periodic amorphous cell of about 72 metal atoms, made self-consistent at the one k-point (¼, ¼, ¼). Each run begins with a rough one in PBEsol, which in a charged cell gives a BRMIX warning, as it starts from neutral atoms. Every run is a single point at a structure that r²SCAN relaxed in our DFT code, in a cell that a learned potential had quenched. A defect's structure is a minimum from a search about one site. It needn't be the lowest there, nor its charge the stable one. The cell has one defect for about 100 O, and a uniform background cancels any charge. Its O are matched to the perfect film's by the least movement, which also names any vacant site, and a distance from the defect is from the nearest of that site and its H. The O K edge is the absorption of X-rays by one O's 1s electron, in the dipole approximation, as the mean of three polarisations. The cell is made self-consistent, without spin, with a whole 1s electron or half of one taken from that O and from the cell, in the meta-GGA r²SCAN or LAK. With that density held, the empty levels are found at four special k-points. A line's energy is its level, plus the cost in total energy of the whole hole in the same functional, plus one constant for each method, which puts crystalline ZnO's highest peak at 537.6 eV, the median of seven published spectra, which span 1.1 eV. Lines are Gaussians, 1 eV wide at half height, and there are no vibrations or excitations of a second electron. Everything is for 528 to 548 eV. The edge is where the cross-section first reaches 0.25 Mb, the mean energy is weighted by it, and a peak is a maximum that stands out by 3% of the highest. An initial-state shift is the depth of r²SCAN's 1s level with no hole, less the mean in the perfect cell. For that, the levels of the half of the atoms that lie furthest from the defect are aligned with the perfect cell's. The O is the hydroxyl's, or at a vacancy the one within 4 Å whose level the vacancy changes most, up or down. It's compared with the O at the same site of the perfect film. A film's spectrum would be the mean over all its O. The initial-state shifts aren't corrected for the charged defect's periodic images or background. In, Ga and Zn count as bonded to O within 2.65, 2.35 and 2.5 Å, and to H within 2.45, 2.2 and 2.25, and H to O within 1.3.", "film's_making": "The film is modelled by 7 cubic, periodic and stoichiometric cells of 150 atoms, with no surface and no hydrogen of their own. A learned potential cooled each from a melt, at 30 K/ps from 1,900 to 700 K, at no pressure. Most compositions were cooled more slowly, but those like this one then tend to crystallise. 1 more of this film's cells was dropped for beginning to crystallise. r²SCAN relaxed the cells to zero pressure, though a cube keeps a shear stress of about 1 GPa, and aged them: it put a vacancy (neutral, and +2) or a proton at each O, or a hydride beside each metal atom, relaxed, undid that and relaxed again, and kept any form that was over 0.04 eV lower with no O–O or metal–metal bond. A wider search can still find lower ones. A sputtered or ALD film isn't made so, and its structure may differ.", "known_errors": "At three sites in r²SCAN with a whole hole, a 3×3×3 mesh in place of the four k-points changed the cross-section by 1% on average, and moved the edge and peaks by at most 0.1 eV, though a faint peak can come or go. No larger cell was tried, and no second code has repeated a spectrum.", "lab_check": "Six measured peaks of crystalline β-Ga₂O₃, In₂O₃ and Mg(OH)₂ were compared with our nearest ones. On the scale that we had fixed beforehand, from the highest peaks of ZnO and MgO, r²SCAN's with a whole hole were 1.0 eV off on average, or 30% of the peaks' spacing, which misses our bar of 15%. That matched different peaks of MgO, so after seeing the spectra we set the scale here on ZnO alone. On it the miss is 0.5 eV (15%) with a whole hole in either functional, which is no fresh test. Half a hole does as well on the oxides, but gives no separate first peak in the hydroxide. The heights weren't checked, and we found no measured spectrum of a film like these or of a defect.", "series": "O K edges: added H atoms in amorphous Ga–Zn oxide (Ga:Zn = 1:5)", "cell": {"name": "cell 2, site 142", "atoms_with_no_defect": "Ga12 Zn60 O78", "side_Å": 12.43, "film's_density_g/cm³": 5.27}, "charge": "+1", "hydrogen_is": "a hydroxyl", "atoms_within_4_Å_of_the_defect_or_described_below,_by_their_numbers_in_this_cell,_xyz_in_Å": "H 150: 0.00 0.00 0.00; O 103: 0.86 0.43 0.06; O 114: -1.27 1.24 -1.49; Zn 57: 0.25 2.22 -0.65; Zn 12: 1.56 -0.18 -1.85; O 131: 0.20 -1.51 -1.94; O 144: -1.05 -2.15 0.74; Zn 18: 1.78 -0.54 1.71; Zn 39: 0.48 -2.60 -0.37; Zn 36: -1.44 -0.63 2.17; O 78: 0.15 0.17 2.87; Zn 40: -1.34 -0.48 -2.56; O 142: -2.86 0.07 1.04; Zn 29: -2.76 1.50 -0.26; O 145: 1.99 -2.34 0.73; Zn 55: -2.75 -1.59 -0.12; Zn 38: 0.03 2.00 2.69; O 138: 0.51 3.11 1.18; O 111: 3.24 0.58 -1.53; O 98: 0.94 0.47 -3.65; O 82: 3.50 0.36 1.48; O 104: -2.91 -1.65 -2.08", "about_this_form": ["The film doesn't go back once this defect is undone, so its changes include a lasting rearrangement."], "O": "atom 103", "is": "a hydroxyl's O", "neighbours_(and_how_many_O_each_metal_has)": "Zn at 2.02 Å (4 O), Zn at 2.11 Å (5 O), Zn at 2.12 Å (4 O); H at 0.968 Å", "from_the_defect_Å": 0.97, "in_the_perfect_film": "Zn at 1.93 Å (4 O), Zn at 1.96 Å (4 O), Zn at 2.06 Å (5 O), Zn at 2.07 Å (5 O)", "moved_from_there_Å": 0.75, "initial-state_shift_in_r²SCAN_eV": 0.6, "of_which_the_change_from_the_perfect_film_eV": 1.17, "absorption_in_the_perfect_film": {"cross-section_in_Mb_at_every_0.5_eV_from_528_eV": {"r²SCAN, whole hole": "0.00 0.00 0.00 0.00 0.01 0.03 0.09 0.21 0.39 0.58 0.72 0.82 0.80 0.70 0.66 0.68 0.69 0.77 0.88 0.84 0.81 0.80 0.69 0.55 0.50 0.53 0.50 0.46 0.53 0.65 0.69 0.66 0.57 0.45 0.38 0.34 0.32 0.32 0.29 0.28 0.29", "r²SCAN, half a hole": "0.00 0.00 0.00 0.01 0.03 0.07 0.15 0.27 0.42 0.54 0.70 0.80 0.77 0.72 0.74 0.75 0.80 0.90 0.94 0.97 0.95 0.90 0.78 0.68 0.70 0.66 0.57 0.60 0.71 0.81 0.87 0.83 0.68 0.55 0.47 0.44 0.43 0.38 0.34 0.35 0.34", "LAK, whole hole": "0.00 0.00 0.00 0.00 0.01 0.04 0.11 0.23 0.41 0.58 0.73 0.82 0.76 0.68 0.65 0.66 0.66 0.76 0.84 0.81 0.79 0.76 0.66 0.52 0.48 0.51 0.47 0.43 0.51 0.63 0.67 0.64 0.56 0.44 0.37 0.33 0.32 0.31 0.29 0.27 0.28"}, "peaks_in_eV_(and_Mb)": {"r²SCAN, whole hole": "533.6 (0.83), 537.1 (0.88), 540.6 (0.53), 543.0 (0.69)", "r²SCAN, half a hole": "533.5 (0.81), 537.6 (0.97), 543.1 (0.87)", "LAK, whole hole": "533.5 (0.82), 537.0 (0.84), 540.5 (0.51), 543.0 (0.67)"}, "edge_eV": {"r²SCAN, whole hole": 531.62, "r²SCAN, half a hole": 531.45, "LAK, whole hole": 531.55}, "mean_energy_eV": {"r²SCAN, whole hole": 538.77, "r²SCAN, half a hole": 539.04, "LAK, whole hole": 538.72}}, "absorption_with_the_defect": {"cross-section_in_Mb_at_every_0.5_eV_from_528_eV": {"r²SCAN, whole hole": "0.00 0.00 0.00 0.00 0.00 0.00 0.00 0.00 0.02 0.07 0.16 0.30 0.54 0.94 1.31 1.43 1.20 0.93 0.82 0.82 0.79 0.78 0.73 0.65 0.66 0.69 0.63 0.61 0.63 0.61 0.52 0.46 0.49 0.48 0.44 0.42 0.40 0.39 0.41 0.45 0.50", "r²SCAN, half a hole": "0.00 0.00 0.00 0.00 0.00 0.00 0.00 0.01 0.03 0.07 0.12 0.20 0.34 0.54 0.80 0.98 1.05 1.11 1.11 1.01 1.00 0.97 0.86 0.81 0.83 0.77 0.74 0.82 0.89 0.80 0.66 0.64 0.63 0.58 0.55 0.50 0.47 0.48 0.49 0.52 0.55", "LAK, whole hole": "0.00 0.00 0.00 0.00 0.00 0.00 0.00 0.00 0.02 0.08 0.18 0.32 0.57 1.00 1.37 1.42 1.12 0.86 0.78 0.80 0.78 0.76 0.70 0.63 0.63 0.66 0.62 0.58 0.59 0.59 0.52 0.45 0.46 0.47 0.44 0.42 0.39 0.38 0.40 0.43 0.47"}, "peaks_in_eV_(and_Mb)": {"r²SCAN, whole hole": "535.4 (1.44), 540.4 (0.69)", "r²SCAN, half a hole": "536.8 (1.13), 542.0 (0.89)", "LAK, whole hole": "535.3 (1.45), 540.5 (0.66)"}, "edge_eV": {"r²SCAN, whole hole": 533.34, "r²SCAN, half a hole": 533.73, "LAK, whole hole": 533.27}, "mean_energy_eV": {"r²SCAN, whole hole": 539.41, "r²SCAN, half a hole": 540.07, "LAK, whole hole": 539.34}}, "change_from_the_perfect_film_eV": {"edge": {"r²SCAN, whole hole": 1.72, "r²SCAN, half a hole": 2.28, "LAK, whole hole": 1.71}, "mean energy": {"r²SCAN, whole hole": 0.64, "r²SCAN, half a hole": 1.04, "LAK, whole hole": 0.62}}, "run_times": ["r²SCAN ground state, with core levels and field gradients, in VASP, 2 runs (150 to 151 atoms): 541 to 571 s each on 16 vCPUs (AMD EPYC).", "r²SCAN single point with a core hole, and its absorption at that density, in VASP, 2 runs (150 to 151 atoms): 1,062 to 1,758 s each on 16 vCPUs (AMD EPYC, Intel Xeon).", "r²SCAN single point with half a core hole, and its absorption at that density, in VASP, 2 runs (150 to 151 atoms): 1,583 to 2,660 s each on 16 vCPUs (AMD EPYC).", "LAK single point with a core hole, and its absorption at that density, in VASP, 2 runs (150 to 151 atoms): 1,218 to 1,740 s each on 16 vCPUs (AMD EPYC).", "LAK ground state, with core levels and field gradients, in VASP, 2 runs (150 to 151 atoms): 456 to 747 s each on 16 vCPUs (AMD EPYC)."]}